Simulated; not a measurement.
{"formula": "NiPdAu2Bi6", "space_group": "P2_1/c", "property": "electric field gradients and quadrupole couplings", "method": {"name": "r²SCAN+rVV10", "program": "our DFT code", "known_error": "These runs use's own PAW data, which differ from the ground state's."}, "notes": ["Spin–orbit coupling is left out, which can move the gradients at and beside Au and Bi. In our tests it moved some heavy elements' by next to nothing, and Bi's in Bi₂Se₃ by over half."], "caution": "Some of these results are doubtful; see the notes after them.", "structure": {"cell": {"a": 7.368, "b": 6.834, "c": 11.885, "beta": 124.77}, "sites": [["Ni", "2a", 0, 0, 0], ["Pd", "2d", 0.5, 0, 0.5], ["Au", "4e", 0.3448, 0.1626, 0.8093], ["Bi", "4e", 0.0701, 0.5099, 0.743], ["Bi", "4e", 0.2245, 0.6632, 0.0805], ["Bi", "4e", 0.3792, 0.1714, 0.0843]], "relaxed_in": "r²SCAN+rVV10", "starting_structure": "a calculated one from the Alexandria database"}, "values": {"sites": {"Ni": {"Vzz_1e21_V_per_m2": 1.11, "asymmetry": 0.64, "isotope": "61Ni", "quadrupole_coupling_size_MHz": 4.33, "highest_NQR_line_MHz": 2.31}, "Pd": {"Vzz_1e21_V_per_m2": -2.91, "asymmetry": 0.43, "isotope": "105Pd", "quadrupole_coupling_size_MHz": 46.4, "highest_NQR_line_MHz": 13.4}, "Au": {"Vzz_1e21_V_per_m2": 6.52, "asymmetry": 0.43, "isotope": "197Au", "quadrupole_coupling_size_MHz": 86.2, "highest_NQR_line_MHz": 44.4}, "Bi1": {"Vzz_1e21_V_per_m2": -29.0, "asymmetry": 0.92, "Vzz_axis": "towards a neighbouring Ni", "isotope": "209Bi", "quadrupole_coupling_size_MHz": 296, "highest_NQR_line_MHz": 45.7}, "Bi2": {"Vzz_1e21_V_per_m2": -22.8, "asymmetry": 0.61, "Vzz_axis": "at 14° to its shortest bond (to Ni)", "isotope": "209Bi", "quadrupole_coupling_size_MHz": 232, "highest_NQR_line_MHz": 37.5}, "Bi3": {"Vzz_1e21_V_per_m2": -38.0, "asymmetry": 0.78, "Vzz_axis": "towards a neighbouring Ni", "isotope": "209Bi", "quadrupole_coupling_size_MHz": 388, "highest_NQR_line_MHz": 61.3}}}, "ground_state": {"method": "r²SCAN+rVV10", "program": "our DFT code", "energy_above_hull_meV_per_atom": 52, "magnetic_order": "none"}, "notes_on_the_results": {"notes": ["The gradients are for atoms at rest. Vzz is the tensor's principal value of largest size. A coupling is the size of eQVzz/h, for the isotope's tabulated quadrupole moment Q (Stone, IAEA, INDC(NDS)-0833, 2021, and for Bi arXiv:2503.19488). A site's number counts its element's sites in the structure's order.", "By Löwdin's projections in our DFT code, Bi1's p orbital along the axis of Vzz holds 1.13 electrons, and the two across it 1.07 each on average; Bi2's p orbital along the axis of Vzz holds 1.09 electrons, and the two across it 1.03 each on average; Bi3's p orbital along the axis of Vzz holds 1.14 electrons, and the two across it 1.04 each on average. These counts move charge from anions to cations, so they compare only between sites with like neighbours, and to about 0.03 electron. In our tests an imbalance of under 0.2 electron followed the gradient poorly.", "The gradient at Pd is what is left of large parts that cancel. In our repeats of gradients over 0.3 × 10²¹ V/m² that passed our other checks, our DFT code's and VASP's sizes differed by over a quarter at 3 of 36 sites of Pd.", "The gradient at Au is less sure than the known error says. Those of linear gold(I) were 11 to 38% too small, and those of square-planar gold(III) up to 1.9 mm/s off, most of all where the measured one is near zero.", "The gradient at Ni is less sure than the known error says. In our repeats of gradients over 0.3 × 10²¹ V/m² that passed our other checks, our DFT code's and VASP's sizes differed by over a quarter at 17 of 48 sites of Ni, against 4% of the sites of most other elements.", "At Ni, Pd and Au, a coarser mesh of k-points may change the gradient by up to a quarter, or by 0.04 × 10²¹ V/m² where it is small.", "Where the asymmetry is near 1, Vzz's sign and axis say little."]}, "run_times": {"this_property": ["Our DFT code, r²SCAN+rVV10 single point with electric field gradients (20 atoms, 420 k-points): 2.1 min on 16 vCPUs (Intel Xeon).", "Our DFT code, r²SCAN+rVV10 single point with electric field gradients on a coarser k-mesh as a check (20 atoms, 200 k-points): 44 s on 16 vCPUs (Intel Xeon).", "Our DFT code, r²SCAN+rVV10 single point (20 atoms, 200 k-points): 58 s on 16 vCPUs (Intel Xeon).", "Together these used 60 vCPU-minutes."]}}